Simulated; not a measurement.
{"formula": "RbSrH2F", "space_group": "P4/mmm", "property": "Bader charges", "method": {"name": "r²SCAN, with Bader's analysis of the density", "program": "our DFT code", "known_error": "In our tests on over 100 crystals, our DFT code's and VASP's mean charges of an element differed by 0.01 e in the median, and by about 0.3 e at most, in perchlorates, where our DFT code's match a calculation with all the electrons."}, "notes": ["A Bader charge is not an oxidation state: in a salt it's usually smaller, and in an alloy it also counts how the atoms share the space.", "Our own script averages the atoms' charges, and gives any maximum of the density on a bond between two like atoms of a non-metal or metalloid to those atoms.", "The remaining notes are on the crystal's structure and ground state.", "The gap in r²SCAN is typically 20 to 30% too narrow, by our tests."], "values": {"mean_charges_e": {"Rb": 0.85, "Sr": 1.57, "H": -0.77, "F": -0.88}, "mean_basin_volumes_Å3": {"Rb": 31.5, "Sr": 19.0, "H": 19.0, "F": 20.1}}, "structure": {"cell": {"a": 4.792, "c": 4.722}, "sites": [["Rb", "1a", 0, 0, 0], ["Sr", "1d", 0.5, 0.5, 0.5], ["H", "2e", 0, 0.5, 0.5], ["F", "1c", 0.5, 0.5, 0]], "relaxed_in": "r²SCAN", "starting_structure": "a calculated one from the Alexandria database"}, "ground_state": {"method": "r²SCAN", "program": "our DFT code", "energy_above_hull_meV_per_atom": 70, "magnetic_order": "none"}, "run_times": {"this_property": ["Our DFT code, r²SCAN single point with Bader charges (5 atoms, 360 k-points): 7 s on 4 vCPUs (Intel Xeon)."]}}